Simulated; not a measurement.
{"formula": "Tl2GeSe3", "space_group": "P-1", "property": "point defect", "of": {"defect": "Tl vacancy", "site": ["Tl", "2i", 0.2503, 0.1778, 0.8938]}, "method": {"name": "r²SCAN+rVV10 supercell at one k-point, searched from several starting structures in PBEsol, corrected for its size, and set against HSE06's band edges", "program": "VASP 6.6.1, with our DFT code for the band edges and the permittivity, and pydefect 0.10.1 for the correction"}, "notes": ["The remaining notes are on the crystal's structure and ground state.", "The gap in r²SCAN+rVV10 is typically 20 to 30% too narrow, by our tests."], "caution": "Some of these results are doubtful; see the notes after them.", "values": {"host_band_gap_eV": 1.6, "stable_charges": [0, -1], "transition_levels": [{"charges": "0/-1", "above_valence_band_eV": 0.02, "below_conduction_band_eV": 1.58, "kind": "shallow acceptor"}], "formation_energy_with_fermi_level_at_valence_band_top_eV": {"0": 1.15, "-1": 1.17}, "formation_energy_with_fermi_level_in_mid_gap_eV": 0.37, "growth_for_these_energies": {"favours_the_defect": "most", "chemical_potentials_from_elements_at_0_K_eV": {"Tl": -0.75}, "in_equilibrium_with": ["solid Tl₂Ge₂Se₅ from the Materials Project", "solid Tl₂GeSe₄ (structure by analogy)"]}, "opposite_growth": {"chemical_potentials_from_elements_at_0_K_eV": {"Tl": -0.55}, "in_equilibrium_with": ["solid Tl₃GeSe₃ (structure by analogy)"], "adds_to_formation_energy_eV": 0.2}}, "structure": {"cell": {"a": 6.893, "b": 6.885, "c": 8.728, "alpha": 91.09, "beta": 110.97, "gamma": 113.61}, "sites": [["Tl", "2i", 0.1126, 0.4422, 0.3322], ["Tl", "2i", 0.2503, 0.1778, 0.8938], ["Ge", "2i", 0.4318, 0.0483, 0.3126], ["Se", "2i", 0.2245, 0.9656, 0.4932], ["Se", "2i", 0.2357, 0.7755, 0.0794], ["Se", "2i", 0.4842, 0.6025, 0.7353]], "relaxed_in": "r²SCAN+rVV10", "starting_structure": "a calculated one from the Materials Project"}, "ground_state": {"method": "r²SCAN+rVV10", "program": "our DFT code", "energy_above_hull_meV_per_atom": 0, "magnetic_order": "none"}, "notes_on_the_results": {"notes": ["Charges from +1 to −1 were calculated, in a supercell of 48 atoms whose images lie 11.2 Å apart. There, at one mean-value k-point, away from Γ, VASP relaxed six defect structures with PBEsol, and then, with r²SCAN+rVV10, the best at each charge that the defect held. A relaxation stops, often at its first step in the second functional, once it is predicted to gain under 4 meV more in the first or 8 meV in the second, and that gain is counted. One that runs out of steps may have up to 50 meV left. The size correction (after Kumagai and Oba) uses a static permittivity of 15 to 28 by axis. Of two sites it is on the one that is lowest at a charge of −1, by 0.03 eV in PBEsol. Its other charges were started only there, and on another site its levels may differ.", "Aligned by the mean electrostatic potential, HSE06's valence-band top lies 0.14 eV below r²SCAN+rVV10's, and its conduction-band bottom 0.21 eV above r²SCAN+rVV10's, whose gap is 1.25 eV with the supercell's settings. These values leave out spin–orbit coupling, which narrows the ground state's gap by 0.04 eV. Unless it is said below, a deep level stays put while those edges move, so its depth changes by that edge's shift.", "The level (0/−1) is shallow: no deeper state of its hole was found by a search that began in PBEsol, and a hydrogen-like model with a calculated band mass of 0.64 free-electron masses binds it by roughly 0.018 eV.", "At a charge of −1, its 7 nearest Se (at first 3.08 to 3.68 Å away) move by up to 0.2 Å outwards and 0.1 Å inwards, and its nearest Ge (at first 3.67 Å away) moves by under 0.05 Å on average.", "With the Fermi level less than 0.43 eV below the conduction-band bottom its energy is below zero, so it would form until it had pushed the Fermi level back."], "on_the_method": {"known_error": "This sort of defect wasn't checked systematically, but donors' levels deeper than 0.1 eV were 0.4 eV from measured ones on average, and anion vacancies' 0.6 eV; formation energies were 0.5 eV off for Schottky and Frenkel pairs, nearly all in halides, and a like calculation of neutral oxygen vacancies was 0.8 eV off."}}, "run_times": {"this_property": ["Our DFT code, r²SCAN single point (12 atoms, 36 k-points): 15 s on 4 vCPUs (AMD EPYC).", "Our DFT code, r²SCAN single point (12 atoms, 120 k-points): 12 s on 16 vCPUs (AMD EPYC).", "Our DFT code, r²SCAN single point with band energies, 3 runs (12 atoms, 36 k-points): from 11 s (bands at 75 k-points) to 15 s (bands at 106 k-points) on 16 vCPUs (AMD EPYC), summing to 39 s.", "Our DFT code, HSE06 single point with band energies (12 atoms, 48 k-points, bands at 5 k-points): 2.6 min on 32 vCPUs (Intel Xeon).", "Our DFT code, r²SCAN single point with band energies (12 atoms, 60 k-points, bands at 4 k-points): 34 s on 4 vCPUs (Intel Xeon).", "Our DFT code, r²SCAN DFPT Γ-point phonons, permittivity and Born charges with their ground state (12 atoms, 80 k-points, 180-point k-mesh for the density and further k-points of its own for the field's response): 2.4 min on 16 vCPUs (AMD EPYC).", "Our DFT code, r²SCAN DFPT Γ-point phonons with their ground state (12 atoms, 280 k-points): 3.2 min on 16 vCPUs (AMD EPYC).", "pydefect, finite-size charge corrections, 5 runs: 2 to 3 s each on 4 vCPUs (Intel Xeon), summing to 13 s.", "Its runs, timed or not, include those on the perfect crystal, and any on an element, but not those behind its hull of competing phases."]}}